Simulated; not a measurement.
{"formula": "Pd6Sn2S", "space_group": "P-62m", "property": "orbital make-up of the electronic states", "method": {"name": "r²SCAN, with Löwdin's projections of the states", "program": "our DFT code", "known_error": "In our tests on 61 crystals, our DFT code and VASP agreed within 0.05 eV on a centre and 1 point on a share nine times in ten, but another choice of orbitals often changes a share by 10 to 60% of itself, and typically moves a centre by 0.1 eV, or by 0.3 for an early metal's d and 0.7 for a metal's p."}, "notes": ["Our DFT code projects the states on free atoms' orbitals, made orthogonal by Löwdin's method, and our own script averages over energy, so counts and shares are approximate.", "A shell's centre is the mean energy of the middle 80% of its filled states, over all its element's atoms, and its marks are the means around their 10% and 90% points. Its count includes its share of the bonds, so a formally empty shell has one too.", "Energies are from the Fermi level, and states are counted down to −12 eV, or −17 for Sn 5s, Sn 5p and S 3p. A shell may have gaps between its marks, so its centre is a mean and needn't be a level. Weight in a distant band can pull a mark far out, and the centre too.", "Densities of states are of both spins, and are converged to about 5%, except beside narrow peaks and in dips. Those at the Fermi level are averaged over about 0.1 eV, so beside a steep edge they take in its tail.", "The rest of the states lies in shells that aren't named, such as most elements' outer s, or in no orbital, as between the atoms. Most metals' empty p shells aren't projected on, so their neighbours' counts and shares take in part of that weight.", "These states are calculated without spin–orbit coupling, which would split Sn 5p."], "structure": {"cell": {"a": 7.203, "c": 3.256}, "sites": [["Pd", "3f", 0.2676, 0, 0], ["Pd", "3g", 0.6159, 0, 0.5], ["Sn", "2c", "1/3", "2/3", 0], ["S", "1b", 0, 0, 0.5]], "relaxed_in": "r²SCAN", "starting_structure": "a calculated one from the Alexandria database"}, "values": {"filled_shells": {"Pd 4d": {"electrons_per_atom": 9.3, "centre_eV": -3.18, "lower_mark_eV": -5.2, "upper_mark_eV": -1.7}, "Sn 5s": {"electrons_per_atom": 1.3, "centre_eV": -8.41, "lower_mark_eV": -10.2, "upper_mark_eV": -2.3}, "Sn 5p": {"electrons_per_atom": 2.6, "centre_eV": -4.23, "lower_mark_eV": -6.8, "upper_mark_eV": -1.0}, "S 3p": {"electrons_per_atom": 4.4, "centre_eV": -5.49, "lower_mark_eV": -7.1, "upper_mark_eV": -1.1}}, "states_at_the_fermi_level_per_eV_per_atom": 0.3, "mean_states_per_eV_per_atom_in_ranges_from_the_fermi_level": {"−1.5 to 0 eV": 0.41, "−0.3 to 0 eV": 0.3, "0 to 0.3 eV": 0.38, "0 to 1.5 eV": 0.37}, "shares_at_the_fermi_level_percent": {"Pd 4d": 47, "Sn 5p": 23, "S 3p": 14, "Sn 5s": 4, "the rest": 12}, "states_at_the_fermi_level_per_eV_per_atom_of_its_element": {"Pd 4d": 0.21, "Sn 5s": 0.053, "Sn 5p": 0.3, "S 3p": 0.38}}, "ground_state": {"method": "r²SCAN", "program": "our DFT code", "energy_above_hull_meV_per_atom": 96, "magnetic_order": "none"}, "notes_on_the_results": {"notes": ["Within 1.5 eV of the Fermi level the density of states, per eV and atom and averaged over about 0.1 eV, is highest (0.86) at the lower end of that range. Within 1.5 eV of the Fermi level it is lowest (0.15) at +1.15 eV."]}, "run_times": {"this_property": ["Our DFT code, r²SCAN single point with density of states (9 atoms, 396 k-points, 2,420-point k-mesh for the density of states): 13 s on 16 vCPUs (AMD EPYC)."]}}